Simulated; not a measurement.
{"formula": "SrGa4Sn2", "space_group": "C2/c", "property": "relaxed structure and formation energy", "method": {"name": "r²SCAN", "program": "dft", "known_error": "On alloys and other crystals with few anions or none in our tests, it missed measured formation enthalpies by 0.05 eV per atom and volumes by 1.5% on average. Its competing phases and elements may have used any of our builds. Put on one zero, their energies agreed within 0.13 meV per atom in nine of ten, but about one magnetic run in fifty ended in another state."}, "notes": ["DFT took every step of the relaxation. No distortion of lower symmetry was looked for, except any that an order of spins or orbitals brings, so the crystal may be unstable against one.", "The values with spin–orbit coupling rest on a further run, with no atom moved. All the others leave it out.", "The hull is built from a list of measured and predicted phases of these elements, in the same method. Most of those were relaxed by a learned potential and then loosely by DFT, which in a few left the potential's cell as it was.", "The states at the Fermi level are averaged over about 0.1 eV.", "A label such as Ga1 counts that element's sites, in the structure's order.", "The formation energy is relative to fcc Sr (ferromagnetic in r²SCAN, unlike the real metal; the moments lower that metal by about 8 meV per Sr atom), α-Ga and grey Sn.", "Our list of phases has no other structure of this formula, so none was compared.", "r²SCAN puts grey tin, the reference for Sn, about 0.1 eV per atom too far below white tin, the metal (against the real difference in Mehl et al., arXiv:2010.07168). So a metal's formation energy can be about 0.1 eV too high for each Sn atom, as our fit to measured intermetallics also finds, with a wide scatter. That changes its energy above the hull only where elemental Sn is a competing phase."], "caution": "Some of these results are doubtful; see the notes after them.", "values": {"formation_energy_eV_per_atom": -0.222, "energy_above_hull_meV_per_atom": 120, "cohesive_energy_eV_per_atom": 3.03, "band_gap_eV": 0.0, "states_at_fermi_level_per_eV_per_atom": 0.23, "unenhanced_sommerfeld_coefficient_mJ_per_K2_per_mol_of_atoms": 0.55, "density_g_per_cm3": 6.15, "volume_Å3_per_atom": 23.31, "magnetic_order": "none", "formation_energy_with_spin_orbit_eV_per_atom": -0.221, "band_gap_with_spin_orbit_eV": 0.0, "states_at_fermi_level_with_spin_orbit_per_eV_per_atom": 0.23, "dimensions_of_bonding": 3, "is_polar": false, "nearest_neighbours_Å": {"Ga–Ga": 2.64, "Ga–Sn": 2.7, "Sr–Ga": 3.11}, "neighbours": {"Sr": "10 Ga at 3.11 to 3.50 Å and 2 Sn at 3.22 Å", "Ga1": "3 Ga (1 at 2.64, 1 at 2.65 and 1 at 2.67 Å), 2 Sn at 2.84 and 2.93 Å and 4 Sr at 3.37 to 3.50 Å", "Ga2": "4 Ga (1 at 2.65, 1 at 2.67 and 2 at 3.33 Å), 4 Sn (1 at 2.70 and 3 at 3.08 to 3.37 Å) and 1 Sr at 3.11 Å", "Sn": "6 Ga at 2.70 to 3.37 Å, 1 Sr at 3.22 Å and 3 Sn (2 at 3.34 and 1 at 3.38 Å)"}, "lowest_mixture_of_other_formulas": [{"formula": "SrGa4", "space_group": "I4/mmm", "share_of_atoms": 0.714, "formation_energy_eV_per_atom": -0.479, "structure_is_from": "the Materials Project"}, {"formula": "Sn", "share_of_atoms": 0.286}], "energy_above_that_mixture_meV_per_atom": 120, "lower_form_from_a_second_start": {"space_group": "C2/c", "cell": {"a": 15.674, "b": 6.497, "c": 6.66, "beta": 89.56}, "sites": [["Sr", "4e", 0, 0.2463, 0.25], ["Ga", "8f", 0.0794, 0.2682, 0.7703], ["Ga", "8f", 0.1591, 0.5283, -0.0177], ["Sn", "8f", 0.1729, 0.0328, 0.4601]]}}, "structure": {"cell": {"a": 16.099, "b": 6.346, "c": 6.388, "beta": 90.3}, "sites": [["Sr", "4e", 0, 0.2468, 0.25], ["Ga", "8f", 0.082, 0.2643, 0.7553], ["Ga", "8f", 0.1662, 0.4254, 0.0783], ["Sn", "8f", 0.1775, 0.0776, 0.4132]], "relaxed_in": "r²SCAN", "before_relaxation": {"source": "a calculated one from the Alexandria database", "space_group": "C2/c", "cell": {"a": 16.286, "b": 6.394, "c": 6.474, "beta": 90.01}, "sites": [["Sr", "4e", 0, 0.245, 0.25], ["Ga", "8f", 0.082, 0.2646, 0.7524], ["Ga", "8f", 0.1669, 0.4201, 0.0766], ["Sn", "8f", 0.1779, 0.0784, 0.4143]]}}, "notes_on_the_results": {"notes": ["Started from a learned potential's guess instead, DFT relaxes the crystal into another form, with space group C2/c and 24.22 Å³ per atom, which is 18 meV per atom lower, and which the energy above the hull doesn't count.", "Neighbours in that form: Sr has 12 Ga at 3.29 to 3.69 Å and 4 Sn (2 at 3.36 and 2 at 3.78 Å). Ga1 has 3 Ga (1 at 2.51, 1 at 2.54 and 1 at 2.64 Å), 2 Sn at 2.76 and 2.95 Å and 4 Sr at 3.39 to 3.69 Å. Ga2 has 2 Ga at 2.54 and 2.64 Å, 2 Sn at 2.66 and 2.86 Å and 2 Sr at 3.29 and 3.56 Å [2 more Ga at 3.35 Å]. Sn has 4 Ga at 2.66 to 2.95 Å, 3 Sn (2 at 3.36 and 1 at 3.76 Å) and 2 Sr at 3.36 and 3.78 Å [1 more Ga at 3.65 Å].", "The other values and the later notes are of the crystal, and not of that form.", "No moments survive from a start with parallel spins.", "Its electrons could fill whole bands, but these overlap the next by at least 0.89 eV."]}, "run_times": {"relaxation_and_ground_state": ["The learned potential PET-MAD, first guess at the structure, which DFT may not use (14 atoms): 15 s on 4 vCPUs (AMD EPYC).", "r²SCAN single point, 3 runs (14 atoms): from 20 s (36 k-points, spin-polarised) to 45 s (120 k-points, light settings) on 4 vCPUs (Intel Xeon), summing to 85 s.", "r²SCAN single point, 5 runs (14 atoms): from 5 s (120 k-points, light settings) to 12 s (120 k-points, spin-polarised, light settings) on 16 vCPUs, summing to 47 s.", "r²SCAN relaxation, 4 runs (14 atoms): from 18 s (50 k-points, 5 steps) to 62 s (120 k-points, 7 steps) on 16 vCPUs, summing to 2.1 min.", "r²SCAN single point with band energies (14 atoms, 144 k-points, bands at 209 k-points): 29 s on 16 vCPUs (AMD EPYC).", "r²SCAN single point with density of states (14 atoms, 60 k-points, 480-point k-mesh for the density of states): 12 s on 16 vCPUs (AMD EPYC).", "r²SCAN+SOC single point with density of states (14 atoms, 60 k-points, 480-point k-mesh for the density of states): 82 s on 16 vCPUs (Intel Xeon).", "Together these used 86 vCPU-minutes."]}}